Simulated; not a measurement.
{"formula": "GeSbTe", "space_group": "Pnna", "property": "refractive index and optical absorption", "method": {"name": "r²SCAN+rVV10 by independent particles, moved to HSE06's gap, without excitons, local fields, phonons or spin–orbit coupling", "program": "dft", "known_error": "In our tests on 54 crystals with direct gaps over 1.2 eV, it missed the refractive index measured below the gap by 3% on average, while Abbe numbers were about a quarter too high, and absorption near the edge was often only half the measured."}, "notes": ["Local fields would lower the index and the absorption most for light polarised perpendicular to its layers. In our tests on four layered semiconductors, that index less the one within the layers was 0.2 to 0.6 too high, so a large birefringence may be half the real one, and a small one many times too small or of the wrong sign. If p, d or f levels of Sb and Te form a band edge, spin–orbit coupling mixes them, which can brighten a weak or forbidden transition, though not one that parity forbids, and can shrink the spread between polarisations.", "The onsets share the error of HSE06's gap. In our tests on 150 semiconductors to which it gave 1 to 4 eV, HSE06 missed the measured gap by 0.3 eV on average, and was up to about 1 eV too narrow in ionic ones.", "Coordinates of k are in the reciprocal axes of the conventional cell.", "The remaining notes are on the crystal's structure and ground state.", "Without spin–orbit coupling, a narrow gap in r²SCAN+rVV10 of a compound of Sb, Te, Hg or Tl can be too wide as well as too narrow."], "caution": "Some of these results are doubtful; see the notes after them.", "values": {"refractive_index_at_long_wavelengths": 3.57, "electronic_permittivity": 12.7, "refractive_index_at_589_nm": 4.16, "refractive_index_at_589_nm_by_polarisation": {"along a": 4.12, "along b": 4.26, "along c": 4.11}, "birefringence_at_long_wavelengths": 0.023, "birefringence_at_589_nm": 0.149, "abbe_number": null, "onset_of_direct_absorption_at_1_per_μm_eV": 1.26, "onset_above_band_gap_eV": 0.12, "onset_of_direct_absorption_at_10_per_μm_eV": 1.69, "direct_absorption_at_589_nm_per_μm": 20, "efficiency_of_an_ideal_solar_cell_0.5_μm_thick_by_direct_absorption_percent": 29.0}, "structure": {"cell": {"a": 5.562, "b": 11.08, "c": 12.623}, "sites": [["Ge", "4c", 0.25, 0, 0.2396], ["Ge", "4d", 0.708, 0.25, 0.25], ["Sb", "8e", 0.0694, 0.5924, 0.8757], ["Te", "8e", 0.0684, 0.653, 0.3924]], "relaxed_in": "r²SCAN+rVV10", "starting_structure": "a guess, made by putting other elements into a known structure and scaling its cell"}, "ground_state": {"method": "r²SCAN+rVV10", "program": "dft", "energy_above_hull_meV_per_atom": 63, "magnetic_order": "none"}, "notes_on_the_results": {"notes": ["Every transition is moved up by 0.32 eV, which makes the least direct gap 1.19 eV, as in HSE06. The band gap in HSE06 is 1.14 eV, and without phonons nothing is absorbed between the two.", "The transition across r²SCAN+rVV10's least direct gap, at a point near k = (0.25, 0.38, 0.5), is weak: its Kane energy 2|p|²/m is 0.03 eV, as a mean over polarisations (0.00 along a, 0.00 along b and 0.08 along c). The first transition at that point whose mean Kane energy is 1 eV or more lies 0.09 eV higher.", "Some polarisation reaches 1 per μm at 1.24 eV, and at 1.38 eV all of them do, a spread of 0.14 eV. By axis, it is first reached at 1.24 eV along a, 1.26 eV along b and 1.38 eV along c.", "Up to 8 eV, the mean ε₂, smoothed, has peaks of 17 at 2.9 eV and 16 at 4.2 eV.", "Light of 589 nm lies above the direct gap, so the index there is the real part of a complex one, which we haven't tested and which can change fast with the wavelength. The mean index rises by 0.0279 from 656 to 486 nm, for an Abbe number of 113.2, which doesn't count, since the crystal absorbs at or near those wavelengths.", "Sunlight (AM1.5G) offers 43.1 mA/cm² above the band gap of 1.14 eV, of which a film 500 nm thick on a mirror, with no reflection at its front, absorbs 37.5 by direct transitions. With only the radiative loss of a perfect absorber with that gap, a film's efficiency would be 29.0%.", "Spin–orbit coupling, which is left out, narrows the least direct gap by 0.06 eV, and may move the onsets by as much."]}, "run_times": {"this_property": ["HSE06 single point with band energies (24 atoms, 12 k-points, bands at 8 k-points): 61 s on 32 vCPUs (AMD EPYC).", "r²SCAN+rVV10 single point with independent-particle optics, 2 runs (24 atoms, 60 k-points): 45 s (1 k-point for the optics, 39 empty bands) and 21 min (134 empty bands) on 16 vCPUs (AMD EPYC).", "Together these used 6.2 vCPU-hours."]}}